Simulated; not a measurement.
{"property": "adsorption energy", "adsorbate": "HF", "adsorbate_name": "hydrogen fluoride", "adsorbate_formula": "HF", "surface": "bare wurtzite ZnO(10-10)", "series": ["Adsorption of the hydrides of C, N, O and F on bare wurtzite ZnO(10-10), changing the element", "Adsorption of the hydrogen halides on bare wurtzite ZnO(10-10), changing the halogen", "Adsorption of fluorinating gases on bare wurtzite ZnO(10-10), changing the gas", "Adsorption of HF on the bare nonpolar faces of hexagonal semiconductors, changing the compound", "Adsorption of HF on bare oxides, changing the oxide", "Adsorption of HF on wurtzite ZnO(10-10), changing how the surface is ended"], "definition": "The energy of the slab with one adsorbate, less those of the relaxed clean slab and the free adsorbate, so that a negative one means binding. It has no zero-point, thermal or spin–orbit term.", "method": "Plane-wave PAW DFT, with a dipole correction and Gaussian smearing of 0.01 eV, extrapolated to none. r²SCAN+rVV10 relaxed the slabs at a cutoff of 570 eV with the Γ point. rev-vdW-DF2, RPBE-D3, HSE06-D3 and ωB97M-V are self-consistent single points on those structures, at 510 eV (570 for ωB97M-V). D3 is the dftd3 library's, with zero damping for RPBE and Becke–Johnson damping for HSE06. The free adsorbate is in a box, at Γ. The DFT code's cutoffs are the middle of a smooth edge, and its single points have its search for lower electronic states. The slab's runs have no spin, and that with the adsorbate was tested for a magnetic state.", "slab": "The slab was cut from the bulk crystal, with 4 bilayers, of which the lowest 2 are held. Its back is bare and relaxed. Its cell has 64 Zn and 64 O, and one adsorbate on one side, which is 0.75 per nm².", "search": "The learned potential PET-MAD with D3 proposed poses from 80 starts and 24 further moves, and a second search proposed other sites for a product. DFT took a few steps in 11 trials, and went on to relax 6. The search was for the whole molecule, and didn't look for its reactions, whose products may lie much lower. Starts were put in contact, so a barrier may lie between the gas and a structure here.", "known_errors": "Against 25 measured energies of small molecules on bare MgO, TiO₂ and ZnO, r²SCAN+rVV10 passed our check. It missed them by 0.12 eV on average (20% of their mean), always binding too strongly, and changes between like cases by 0.08 eV (23%). The other methods' errors in the energies were 9% in rev-vdW-DF2, 17% in RPBE-D3, 24% in HSE06-D3 and 19% in ωB97M-V. None of those adsorbates split or took the slab's atoms, so this case counts as unchecked. In 76 adsorptions of molecules on silicon and, less often, its oxide and nitride, mostly weak ones, the mean differences from our values corrected to CCSD(T) were 8% (0.05 eV) for r²SCAN+rVV10, 10% for rev-vdW-DF2, 12% for ωB97M-V, 15% for RPBE-D3 and 17% for HSE06-D3. In 70 random cases, two searches that were at least as thorough as this one differed by over 0.05 eV in five (by up to 1.2 eV, or about 50%), and in a sixth only one of them found a minimum with the molecule whole. So a lower structure is missed in a few per cent or more. In 25 cases, 1.3 to 2 times the area moved the energy by 0.02 eV on average (1%), and 0.19 at most. In 27 cases on nine crystalline faces, a slab half as thick again moved it by 0.01 eV on average (1%) and 0.08 at most, but on rutile TiO₂(110) the thickness moved it by up to 0.3 eV (12%).", "outcome": "No start stayed whole when DFT relaxed it, even one that began with no bond to the surface, so there is no value for the whole adsorbate. The rest is for the lowest product of those starts or of the same at other sites, which needn't be the lowest that there is.", "energy_of_that_product_eV": {"r²SCAN+rVV10": -1.55, "rev-vdW-DF2": -1.33, "RPBE-D3": -1.37, "HSE06-D3": -1.42, "ωB97M-V": -1.57}, "agreement": "The 5 functionals agree on the sign. They span 0.24 eV, or 15% of r²SCAN+rVV10's value.", "in_r²SCAN+rVV10": {"geometry": {"about": "A bond here is a distance within 0.4 Å of the sum of two covalent radii, or 0.3 Å with H.", "binding": "It is split into F (bonded to the surface's Zn) and H (bonded to the surface's O). Within the adsorbate 1 F–H bond opened.", "bonds_to_the_surface": {"adsorbate H to surface O (which had bonds to 3 Zn)": {"ang": [0.96], "bond_index_ICOBI": [0.8]}, "adsorbate F to surface Zn (which had bonds to 3 O)": {"ang": [1.94, 2.07], "bond_index_ICOBI": [0.21, 0.15]}}, "height_of_its_lowest_F_over_the_outermost_O_ang": 1.38, "largest_move_in_the_slab_but_for_H_ang": {"Zn": 0.48}, "shortest_distance_to_its_periodic_images_ang": 8.23}, "rVV10's_term_within_the_whole_eV": -0.08, "bader_charges_e": {"net_on_the_adsorbate's_atoms": -0.17, "at_its_closest_bonds_before_and_after": {"adsorbate H": [0.72, 0.59], "surface O (which had bonds to 3 Zn)": [-1.25, -1.25], "adsorbate F": [-0.72, -0.76], "surface Zn (which had bonds to 3 O)": [1.25, 1.35]}}, "dipole_of_the_free_adsorbate_debye": 1.79, "shift_of_the_vacuum_level_on_adsorption_eV": 0.05, "structure": {"about": "In Å, from the slab's nearest atom, with z along the outward normal.", "cell_ang": [[12.903, 0.0, 0.0], [0.0, 10.392, 0.0], [0.0, 0.0, 26.0]], "adsorbate": ["F -1.48 -2.07 1.40", "H -0.10 0.23 0.93"], "nearest_atoms_of_the_slab": ["O 0.00 0.00 0.00", "Zn -0.14 -2.07 0.00", "Zn -3.03 -1.82 0.04", "Zn -1.70 0.64 -0.93", "Zn 1.68 0.68 -0.86", "O -1.63 -2.58 -1.13", "O -3.20 0.06 0.04", "Zn -1.66 -4.50 -0.85", "O -1.57 2.60 -0.95", "O 3.22 0.07 0.06", "O 1.60 2.64 -0.92", "Zn -0.01 3.54 -0.37", "O -0.01 -5.06 -0.02", "O 1.56 -2.50 -0.83", "O -3.20 -5.19 0.02"]}}, "orbital_levels_from_the_vacuum_eV": {"about": "A thin slab's edges differ from a thick crystal's, and may be those of either face. An empty level within 1.2 eV of the vacuum is left out.", "r²SCAN+rVV10": {"clean_slab_over_the_whole_zone": {"highest_filled": -5.9, "lowest_empty": -4.64}, "free_adsorbate": {"highest_filled": -10.07}, "with_the_adsorbate_on_the_mesh": {"highest_filled": -5.97, "lowest_empty": -4.69, "shares_of_those_on_the_adsorbate": [0.0, 0.01]}}, "HSE06": {"clean_slab_over_the_whole_zone": {"highest_filled": -6.7, "lowest_empty": -4.16}, "free_adsorbate": {"highest_filled": -11.42}, "with_the_adsorbate_on_the_mesh": {"highest_filled": -6.79, "lowest_empty": -4.22, "shares_of_those_on_the_adsorbate": [0.0, 0.01]}}}, "runs_below": "They are those on the slab with its adsorbate, and any that ran out of memory. The references' had like inputs, and are left out with their warnings. The first steps were stopped after six on purpose, which the DFT code can call a failure.", "run_times": ["search for poses with the learned potential PET-MAD-S 1.6.0 and D3 (130 atoms): 756 s on 16 vCPUs (AMD EPYC).", "r²SCAN+rVV10 first steps from several poses in the DFT code, 3 runs (130 atoms): 108 to 360 s each on 8 vCPUs (AMD EPYC).", "r²SCAN+rVV10 relaxation, 5 runs (130 atoms): 90 to 396 s each on 8 vCPUs (AMD EPYC, Intel Xeon).", "relaxations with a learned potential, and not DFT (130 atoms): 22 s on one shared H100.", "r²SCAN+rVV10 single point, 2 runs (130 atoms): 170 to 239 s each on 8 vCPUs (AMD EPYC).", "rev-vdW-DF2 and RPBE single points (130 atoms): 40 s on 8 vCPUs (AMD EPYC).", "HSE06 single point (130 atoms): 14 s on one H200.", "ωB97M-V single point (130 atoms): 19 s on one H200."]}